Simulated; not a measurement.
{"formula": "AgPd(IO3)3", "space_group": "P-1", "property": "relaxed structure and ground state", "method": {"name": "SCAN", "program": "VASP 6.6.1", "in_general": "The crystal is relaxed with density functional theory in VASP, a plane-wave PAW code, using SCAN, a meta-GGA functional, with spin. DFT starts from a learned potential's guess (PET-MAD or PET-OMat) where that lies near the starting structure, and from the starting structure too where the guess goes far. A few collinear magnetic orders are tried wherever a moment survives, and the relaxation keeps the starting symmetry unless such an order lowers it. All this is at 0 K, for perfectly ordered crystals, without zero-point energy, spin–orbit coupling, a Hubbard U or long-range dispersion forces. VASP gives the energies, forces and stresses, and our own optimiser moves the atoms and the cell, with the stress corrected for the finite cutoff."}, "values": {"volume_Å3_per_atom": 15.49, "density_g_per_cm3": 5.66, "formation_energy_eV_per_atom": -0.369, "band_gap_eV": 1.92, "least_direct_gap_eV": 1.97, "magnetic_order": "none"}, "structure": {"cell": {"a": 7.306, "b": 8.071, "c": 8.467, "alpha": 63.28, "beta": 76.59, "gamma": 82.71}, "sites": [["Ag", "2i", 0.3075, 0.1592, 0.1648], ["Pd", "1a", 0, 0, 0], ["Pd", "1b", 0, 0, 0.5], ["I", "2i", 0.2583, 0.6439, 0.7645], ["I", "2i", 0.2826, 0.2064, 0.5987], ["I", "2i", 0.3045, 0.7085, 0.215], ["O", "2i", 0.0829, 0.2243, 0.7729], ["O", "2i", 0.1069, 0.8619, 0.7245], ["O", "2i", 0.1319, 0.2295, 0.4399], ["O", "2i", 0.2183, 0.5619, 0.0041], ["O", "2i", 0.2745, 0.9315, 0.0142], ["O", "2i", 0.3244, 0.4481, 0.5065], ["O", "2i", 0.335, 0.8255, 0.3474], ["O", "2i", 0.4482, 0.3312, 0.8663], ["O", "2i", 0.4807, 0.763, 0.6876]], "relaxed_in": "SCAN", "starting_structure": "a measured one from the Crystallography Open Database", "before_relaxation": {"space_group": "P-1", "cell": {"a": 7.315, "b": 7.991, "c": 8.575, "alpha": 63.75, "beta": 76.59, "gamma": 82.27}, "sites": [["Ag", "2i", 0.3167, 0.1786, 0.1575], ["Pd", "1a", 0, 0, 0], ["Pd", "1b", 0, 0, 0.5], ["I", "2i", 0.2465, 0.644, 0.768], ["I", "2i", 0.2798, 0.2091, 0.603], ["I", "2i", 0.3058, 0.7156, 0.2144], ["O", "2i", 0.0791, 0.2238, 0.7721], ["O", "2i", 0.0894, 0.8586, 0.731], ["O", "2i", 0.1405, 0.2263, 0.4422], ["O", "2i", 0.2136, 0.5601, 0.0035], ["O", "2i", 0.2738, 0.9311, 0.0134], ["O", "2i", 0.3214, 0.4513, 0.5092], ["O", "2i", 0.325, 0.8335, 0.3455], ["O", "2i", 0.4461, 0.3266, 0.8576], ["O", "2i", 0.4625, 0.7641, 0.6871]]}}, "measured": ["Measured at 173 K: a = 7.315 Å, b = 7.991 Å, c = 8.575 Å, α = 63.75°, β = 76.59° and γ = 82.27° (Sun et al., Inorganic Chemistry, 2010; COD 4316839). The relaxed volume is 0.8% smaller. In the measured cell, the relaxed fractional coordinates put every atom within 0.16 Å of its measured place."], "notes_on_the_results": {"notes": ["Relaxed AgPd(IO₃)₃: space group P-1, 28 atoms in the primitive cell, 15.49 Å³ per atom, 5.66 g/cm³", "Neighbours: Ag has 7 O at 2.32 to 2.96 Å and 1 Pd at 3.04 Å [1 more O at 3.23 Å]. Pd1 has 4 O (2 at 1.99 and 2 at 2.03 Å) [PdO₄ square]. Pd2 has 4 O (2 at 2.00 and 2 at 2.01 Å) and 2 Ag at 3.04 Å [PdO₄ square]. I1 and I2 have 3 O at 1.78 to 1.89 Å [IO₃ trigonal pyramid]. I3 has 4 O (2 at 1.82, 1 at 1.87 and 1 at 2.44 Å) [IO₃ trigonal pyramid]. O1 has 1 I at 1.86 Å and 1 Pd at 1.99 Å (I–O–Pd 120°). O2, O3 and O5 have 1 I at 1.86 to 1.89 Å, 1 Pd at 2.00 to 2.03 Å (I–O–Pd 112 to 122°) and 1 Ag at 2.65 to 2.96 Å. O4 has 1 I at 1.79 Å and 1 Ag at 2.96 Å (I–O–Ag 108°). O6 has 2 I at 1.78 and 2.44 Å (133° apart). O7, O8 and O9 have 1 I at 1.82 to 1.83 Å and 1 Ag at 2.32 to 2.49 Å (I–O–Ag 108 to 135°).", "The strongest bonds, judged by their lengths, form a three-dimensional network, which would be layers without the I–O bonds of 2.44 Å or more.", "Formation energy: −0.369 eV per atom, from fcc Ag (space group Fm-3m), fcc Pd (space group Fm-3m, ferromagnetic in SCAN, unlike the real metal), solid I₂ (space group Cmce) and O₂ molecules.", "Magnetism: no moments survive from a start with parallel spins.", "Band gap (SCAN): 1.92 eV, indirect, from the zone-boundary point k = (0, 0.5, 0) to the zone-boundary point k = (0.5, 0, 0.5). The least direct gap is 1.97 eV, at the zone-boundary point k = (0.5, 0, 0.5). Here k is in the reciprocal axes of the conventional cell."]}, "run_times": {"this_calculation": ["The learned potential PET-MAD, first guess at the structure, which DFT may not use (28 atoms): 18 s on 4 vCPUs (Intel Xeon).", "VASP, SCAN single point, 2 runs (28 atoms): 5.8 min (12 k-points, spin-polarised, light settings) and 13 min (60 k-points) on 16 vCPUs (AMD EPYC).", "The learned potential PET-OMat, finite-difference Hessian to precondition DFT's relaxation (28 atoms): 14 s on 4 vCPUs (Intel Xeon).", "VASP, SCAN relaxation (28 atoms, 12 k-points, 16 steps): 42 min on 16 vCPUs (AMD EPYC).", "VASP, SCAN single point with band energies (28 atoms, 36 k-points, bands at 215 k-points): 69 min on 16 vCPUs (AMD EPYC).", "Together these used 35 vCPU-hours."]}}